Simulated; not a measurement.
{"step": "CH3C(CH2)NC(CH2)N* → CH3CCH2* + CH2C(N)N*", "face": "NiSi(111)", "about": "Part of a network of reactions for the thermal atomic layer deposition of NiSi on itself. The slab was cut from the crystal at rev-vdW-DF2's lattice (a = 5.156, b = 3.364, c = 5.600 Å), and is 8.2 Å thick, with its lowest 57% of atoms held and Ni and Si outermost. In rev-vdW-DF2 it had the lowest surface energy, by only 1 to 3%, of 39 endings of 9 low-index faces that aren't polar, each in its smallest cell, at chemical potentials midway between those of the film's equilibria with its two neighbouring solids. In rev-vdW-DF2's tests of this slab with Cl, CO and an adatom, a finer k-mesh than the energies' moved an energy of adsorption by up to 0.01 eV (0.8%), a wider cell (where the site was the same) by 0.009 eV (0.7%), and more held layers by 0.03 eV (2.3%), where the percentages are of those energies' mean size.", "method": "Plane-wave PAW DFT in our DFT code. rev-vdW-DF2 made the structures and vibrations, from starts that learned potentials proposed, and r²SCAN+rVV10, optB88-vdW and RPBE are single points on those structures. optB88-vdW is close kin to rev-vdW-DF2, so their agreement shows little, and RPBE has no dispersion, so it binds large fragments too weakly. A star marks what is adsorbed. Each fragment is alone in its cell on a clean face, where a film that grows is crowded and rough. Energies are electronic, with no zero-point energy unless they say so. The slab is Ni42Si48, with its lowest 51 atoms held, in a cell of 1.16 nm² by 25 Å, with a dipole correction. Its k-mesh is 2×2 shifted for structures and 3×3 shifted for energies, which are extrapolated from a Gaussian smearing of 0.2 eV. Each energy had a search for lower electronic states. rev-vdW-DF2's also tested for a magnet, and the other methods have spin only where it found one. Wavenumbers are with the slab held still, so by the reduced mass the stretch of a bond to one of its atoms is too low, by up to about half where that atom is much the lighter. Reactants and products are each at their lowest found, and apart, from runs that aren't among those timed here. Atoms count as bonded within 1.22 times the sum of their covalent radii plus 0.1 Å, and hollows of different stacking aren't told apart.", "search": "The learned potential PET-MAD began 18 scans and 40 guesses with the bonds half made, and refined the lowest, which it also tried at 24 other places. Another learned potential climbed from 32 copies of the lowest tops. DFT tried 1 of the lowest paths, and a lower one may exist. Moves between sites and conformers are taken to be faster than the step. One calculator jumped between all these structures, which is the likely cause of any warning on its trajectory's energy.", "known_errors": ["Against 15 barriers of small molecules on Ru, Rh, Ir and NiAl, derived from measurements (three are those of functionals that match molecular beams, one of them RPBE), the mean absolute error was 0.41 eV (46% of the mean size) in rev-vdW-DF2, 0.50 (55%) in r²SCAN+rVV10, 0.35 (39%) in optB88-vdW and 0.16 (18%) in RPBE. On average rev-vdW-DF2 put the 7 from the gas 0.56 eV (77%) too low, the 5 splittings on the surface 0.29 eV (31%) too low and the 3 recombinations 0.28 eV (22%) too high. In rev-vdW-DF2, 29 differences between them of over 0.2 eV (0.87 on average) were 58% off, and 86% had the right sign. So rev-vdW-DF2 missed our pass mark (0.2 eV and 25%, with differences under 50% off and 85% right in sign). RPBE met it. Trends between faces are barely tested. No measured case had a halogen, a precursor or a large ligand, or was on Mo or a silicide.", "A random 162 steps were searched again on PET-MAD alone, about three times as hard and from another seed. In rev-vdW-DF2 its top was over 0.1 eV lower (about 14% of a typical barrier) in 24, and that much higher in 11. Only 10 of the lower ones were converged saddles that lead to the products, and those were at most 0.5 eV lower.", "As a test of the program alone, VASP made r²SCAN+rVV10 single points on the same structures for 1099 steps of smaller fragments without spin. Its barriers differed from our DFT code's by a mean 0.004 eV (0.6% of their mean size), and by at most 0.03."], "outcome": "The top is a saddle that was converged on DFT's forces, with a negative curvature along its mode. DFT relaxations from its two sides gave the structures before and after it. Those could stop at 0.05 eV/Å, so either may be a shelf and no true minimum.", "top_above_the_reactants_eV": {"rev-vdW-DF2": 1.33, "r²SCAN+rVV10": 1.27, "optB88-vdW": 1.29, "RPBE": 1.3, "range": "0.06 eV, 5% of their mean size (0.06 eV without RPBE)"}, "reaction_energy_eV": {"rev-vdW-DF2": -0.71, "r²SCAN+rVV10": -0.88, "optB88-vdW": -0.71, "RPBE": -0.83, "range": "0.17 eV, 22% of their mean size (0.17 eV without RPBE)", "signs": "agree"}, "rates": {"about": "By transition-state theory, at kT/h over the highest in free energy of the top and the two sides, with no tunnelling, diffusion or count of equivalent paths. Where two fragments meet, a constant is per site, and is to be multiplied by both coverages. The adsorbate's atoms vibrate harmonically on a rigid slab, with imaginary modes and those under 50 cm⁻¹ raised to that, which understates the entropy of what is loosely bound.", "°C": [200, 300, 400], "forward": {"rev-vdW-DF2_zero_point_change_to_the_top_eV": -0.11, "rev-vdW-DF2_prefactor_over_the_top_at_300_°C_per_s": "2.6e+13", "log10_rate_constant_per_s": {"rev-vdW-DF2": [0.3, 2.7, 4.4], "r²SCAN+rVV10": [1.0, 3.2, 4.8], "optB88-vdW": [0.8, 3.1, 4.7], "RPBE": [0.6, 2.9, 4.6], "range": [0.7, 0.5, 0.4], "range_without_RPBE": [0.7, 0.5, 0.4]}}, "backward": {"rev-vdW-DF2_zero_point_change_to_the_top_eV": -0.04, "rev-vdW-DF2_prefactor_over_the_top_at_300_°C_per_s": "1.1e+13", "log10_rate_constant_per_s": {"rev-vdW-DF2": [-8.5, -4.7, -2.0], "r²SCAN+rVV10": [-9.6, -5.6, -2.8], "optB88-vdW": [-8.0, -4.3, -1.7], "RPBE": [-9.4, -5.4, -2.7], "range": [1.6, 1.3, 1.1], "range_without_RPBE": [1.6, 1.3, 1.1]}}}, "in_rev-vdW-DF2": {"apart": {"CH3C(CH2)NC(CH2)N*": "C to 1 Si (×3); N to 1 Si; N to 1 Ni and 1 Si", "CH2C(N)N*": "C to 1 Si; N to 1 Ni and 1 Si; N to 1 Ni and 2 Si", "CH3CCH2*": "C to 1 Si; C to 2 Si"}, "along_the_path": {"before": {"eV_against_the_top_on_the_structures_mesh": -1.32, "parting_C4–N9_Å": 1.5, "bonded": "C to 1 Si (×3); N to 1 Si; N to 1 Ni and 1 Si"}, "top": {"eV_against_the_top_on_the_structures_mesh": 0.0, "parting_C4–N9_Å": 2.43, "bonded": "C to 1 Si (×3); N to 1 Si; N to 1 Ni and 1 Si"}, "after": {"eV_against_the_top_on_the_structures_mesh": -1.08, "parting_C4–N9_Å": 3.75, "bonded": "C to 1 Si (×2); C to 2 Si; N to 1 Ni and 1 Si (×2)"}}, "at_the_top": {"bonds_to_the_slab_Å": {"C1–Si(s)": [1.93], "C4–Si(s)": [1.86], "N9–Si(s)": [1.76], "C11–Si(s)": [1.96], "N14–Si(s)": [1.75], "N14–Ni(s)": [1.94]}, "own_bonds_Å": {"C1–C4": 1.49, "C4–C5": 1.49, "N9–C10": 1.34, "C10–C11": 1.48, "C10–N14": 1.35}, "bader_charge_e": -3.53, "bader_charges_e": {"C1": -0.62, "C4": -0.6, "C5": 0.02, "N9": -1.46, "C10": 0.97, "C11": -0.58, "N14": -1.5}, "work_function_eV": {"clean": 4.92, "with_it": 4.16}, "d_band_centre_of_the_bonded_atoms_when_clean_eV": -2.02, "largest_move_of_a_slab_atom_Å": 0.34, "wavenumbers_cm-1": "228i 146 163 186 216 242 285 299 333 364 433 445 477 564 591 610 660 721 755 907 915 962 1001 1013 1025 1035 1126 1185 1292 1312 1313 1326 1397 1417 1427 2888 2905 2920 2952 3005 3012 3089", "structure_Å": "C1 0.00 0.00 1.51; H2 -0.93 -0.21 2.08; H3 0.53 0.79 2.08; C4 0.83 -1.23 1.39; C5 1.36 -1.82 2.65; H6 1.92 -1.04 3.20; H7 0.54 -2.13 3.32; H8 2.05 -2.66 2.48; N9 -0.85 -2.82 0.65; C10 -1.01 -4.07 1.11; C11 0.15 -4.80 1.67; H12 -0.13 -5.76 2.12; H13 0.75 -4.20 2.37; N14 -2.14 -4.74 0.82; Si(s) -0.51 0.63 -0.24; Si(s) 1.41 -1.71 -0.30; Si(s) -1.99 -2.27 -0.57; Si(s) 1.12 -5.05 0.00; Si(s) -2.18 -6.17 -0.18; Ni(s) -3.61 -3.99 -0.20"}}, "run_times": ["a search for a fragment's poses with the learned potential PET-MAD (104 atoms): 728 s on 16 vCPUs (AMD EPYC).", "a search for a step's saddles with the learned potential PET-MAD (104 atoms): 846 s on 16 vCPUs (Intel Xeon).", "rev-vdW-DF2 search for a saddle and its ends in our DFT code, with the learned potential PET-MAD choosing the steps (104 atoms): 1,707 s on 16 vCPUs (Intel Xeon).", "rev-vdW-DF2 relaxation of a slab in our DFT code (90 atoms): 40 s on 16 vCPUs (AMD EPYC).", "rev-vdW-DF2 single point on a slab in our DFT code, with a search for lower electronic states, 3 runs (90 to 104 atoms): 27 to 348 s each on 16 vCPUs (AMD EPYC).", "r²SCAN+rVV10 single point on a slab in our DFT code, with a search for lower electronic states, 2 runs (90 to 104 atoms): 126 to 139 s each on 16 vCPUs (AMD EPYC).", "optB88-vdW single point on a slab in our DFT code, with a search for lower electronic states, 2 runs (90 to 104 atoms): 44 to 76 s each on 16 vCPUs (AMD EPYC).", "RPBE single point on a slab in our DFT code, with a search for lower electronic states, 2 runs (90 to 104 atoms): 29 to 50 s each on 16 vCPUs (AMD EPYC).", "searches for saddles and their ends with a learned potential, and not DFT (104 atoms): 36 s on one shared H100.", "rev-vdW-DF2 force constants of an adsorbate by finite differences in our DFT code, 3 runs (104 atoms): 396 to 1,691 s each on 16 vCPUs (AMD EPYC, Intel Xeon)."]}